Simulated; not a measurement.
{"material": "amorphous Si₂N₂O", "defect": "Si in place of N", "method": "These results are calculated by density functional theory, in the hybrid HSE06 unless a key names another functional. The film is modelled by 6 periodic cells, with no surface, which were chosen from 32 for a low energy, a wide gap and few dangling bonds. First the learned potential PET-MAD-S 1.6 quenched 1 from the melt at about 60 K/ps, with springs to keep hot anions from pairing; learned NEP potentials quenched 5 from the melt at about 4 K/ps and a chosen density, with springs against gas molecules, and the learned PET-MAD-S 1.6 annealed those. r²SCAN then aged each by keeping whichever of over 100 local disturbances lowered it, and r²SCAN+rVV10 relaxed it to zero stress. Plain r²SCAN then relaxed its atoms once more. Each site is a random N atom of a cell. The film only relaxes about the defect, and isn't melted or annealed with it, so an impurity that was there during growth may be bonded otherwise. Our plane-wave PAW DFT code relaxed each charge at fixed volume and spin, first in r²SCAN (500 eV) from distorted starts and from the neighbouring charges' structures, and then in HSE06 (450 eV) from the best of those, at the k-point (¼, ¼, ¼), with Γ too for the band edges. Spin–orbit coupling and zero-point motion are left out. Charged cells have Kumagai and Oba's correction, and vertical levels that of Gake et al., both in our own code, with the film's dielectric constants from perturbation theory in r²SCAN, at Γ in one to three of its cells.", "known_error": "In our tests, mostly on vacancies, H and main-group guests in oxides and nitrides, a site's thermodynamic level in HSE06 moved by 0.05 eV in VASP at the same structures (root mean square), by 0.2 in a cell four times as large, and by 0.2 with 60% more starts, which moved a mean of six sites by 0.1. Most hardly moved, and a few by 1 eV or more. Those starts moved HSE06's vertical levels by 0.4 eV, and formation energies in both HSE06 and r²SCAN by 0.2, apart from two sites in Si₃N₄. Where we compared them, HSE06's gaps of such cells lay from about 1.5 eV under measured ones (SiO₂ and AlN) to about 1 over (Nb₂O₅), so whether a level near an edge is in a real film's gap isn't settled.", "check_against_measurements": "We found no measured level of an identified defect in an amorphous nitride. In HSE06, eleven vertical levels in amorphous oxides were 0.9 eV from measured absorption, photoemission and detrapping energies (root mean square), which misses our bar of 0.6, though an absorption also has the attraction that these leave out. The error in a change was 1.2 eV, against 2.1 for predicting none. HSE06's thermodynamic levels in two silicate glasses failed against redox potentials in melts: under 80% of pairs were in order, and changes were worse than predicting none. A melt compensates each charge and these cells don't, and the errors follow the defect's charge, by about 1 eV for each unit.", "warnings": ["Some of these results are doubtful; see the notes after them."], "definitions": "A level is the Fermi level at which two relaxed charges are equal in energy, whatever barrier lies between them. A vertical level keeps the atoms of its first charge, and has no attraction between electron and hole. Each method's edges are its own highest filled and lowest empty levels of the same cell with nothing added. They can be tail states, and they and the film's own traps can lie on the miscoordinated atoms that a fast quench leaves. U is the level at which a charge gains an electron less that at which it loses one. It is given only at sites where every carrier is on or beside the defect, so its mean needn't be the difference of the mean levels. A carrier counts as spread if under about half of it lies in a sphere of 15 atoms' volume. So small a cell can't hold a shallow, hydrogen-like state. A state with no unpaired electron is spin-restricted. Each method has its own state of each charge, which is the lowest that it found, except that one with a spread carrier has to be 0.7 eV lower to count, and one with a carrier trapped elsewhere 0.5 eV. Charges that weren't tried can be lower, as the film itself can trap further carriers. A bond is any contact within 0.45 Å of the covalent radii's sum that no third atom bridges at over 80°. Formation energies have the Fermi level at the method's own valence edge, and exchange atoms with Si and N₂ molecules. They leave out what the glass itself gained, where undoing the defect shows a gain. An atom's spin or share is that in its Voronoi cell.", "charges_tried": ["+2", "+1", "0", "−1"], "site": "2 of 6", "place_angstrom": [0.41, 9.38, 9.29], "bonds_of_the_N_that_was_there_in_r2scan": "Si at 1.79, Si at 1.79, Si at 1.83 Å", "the_host_cells_atoms_by_number_of_bonds_in_r2scan": {"N": {"3": 44}, "O": {"2": 21, "3": 1}, "Si": {"4": 43, "5": 1}}, "structure_before_relaxing_made_from_the_r2scan_host": {"lattice_angstrom": [[11.263, -0.016, 0.034], [-0.017, 10.903, 0.056], [0.034, 0.056, 10.665]], "positions_angstrom": {"N1": [6.02, 0.72, 3.54], "N2": [8.65, 7.94, 7.77], "N3": [4.71, 7.51, 4.01], "N4": [7.74, 3.04, 8.18], "N5": [6.32, 3.41, 5.76], "N6": [2.37, 7.29, 5.45], "N7": [6.5, 10.7, 0.97], "N8": [9.62, 5.68, 1.91], "N9": [10.69, 3.6, 8.2], "N10": [6.73, 6.62, 5.93], "N11": [1.25, 10.53, 1.09], "N12": [2.36, 8.03, 0.31], "N13": [1.79, 3.39, 8.07], "N14": [4.74, 6.95, 9.86], "N15": [2.64, 7.97, 8.29], "N16": [6.69, 5.69, 8.48], "N17": [4.61, 8.49, 6.54], "N18": [7.08, 6.24, 0.83], "N19": [3.99, 10.61, 2.2], "N20": [11.16, 1.14, 9.6], "N21": [6.16, 3.87, 10.51], "N22": [10.05, 3.63, 3.53], "N23": [0.13, 8.1, 6.72], "N24": [7.45, 0.67, 6.04], "N25": [9.88, 1.01, 4.5], "N26": [3.45, 3.3, 0.99], "N27": [0.91, 2.76, 0.24], "N28": [10.05, 10.53, 7.37], "N29": [9.3, 9.41, 5.38], "N30": [7.08, 8.58, 10.02], "N31": [9.05, 10.04, 9.87], "N32": [0.37, 3.45, 5.36], "N33": [3.88, 5.75, 7.33], "N34": [4.93, 4.99, 4.56], "N35": [2.87, 6.47, 2.73], "N36": [0.07, 6.18, 4.13], "N37": [4.34, 9.75, 10.13], "N38": [4.14, 2.52, 3.79], "N39": [4.3, 4.11, 8.98], "N40": [4.5, 10.82, 5.25], "N41": [9.05, 2.83, 6.14], "N42": [6.81, 9.15, 4.66], "N43": [0.33, 7.7, 1.61], "O44": [0.87, 5.58, 6.73], "O45": [2.13, 9.99, 6.81], "O46": [8.67, 4.71, 10.08], "O47": [5.34, 8.25, 1.4], "O48": [2.15, 9.01, 3.32], "O49": [10.62, 1.09, 1.84], "O50": [9.45, 7.24, 10.31], "O51": [1.65, 5.37, 0.57], "O52": [4.24, 11.06, 7.78], "O53": [6.55, 0.19, 8.98], "O54": [9.15, 7.69, 3.39], "O55": [7.66, 3.94, 2.01], "O56": [3.64, 3.22, 6.32], "O57": [5.13, 4.85, 2.14], "O58": [8.9, 5.35, 7.1], "O59": [8.79, 10.11, 2.89], "O60": [8.21, 1.54, 2.19], "O61": [2.38, 0.68, 3.57], "O62": [4.5, 1.57, 9.88], "O63": [5.68, 2.27, 1.63], "O64": [7.86, 5.13, 4.17], "O65": [1.39, 3.97, 2.74], "Si66": [9.17, 3.78, 7.54], "Si67": [4.98, 9.83, 1.1], "Si68": [5.76, 7.96, 5.31], "Si69": [3.78, 10.08, 6.59], "Si70": [7.27, 4.25, 9.29], "Si71": [7.35, 10.28, 10.2], "Si72": [10.47, 6.95, 2.75], "Si73": [2.31, 10.43, 2.49], "Si74": [4.16, 0.69, 3.67], "Si75": [7.44, 2.35, 6.53], "Si76": [3.55, 8.22, 9.74], "Si77": [7.74, 6.49, 7.34], "Si78": [1.84, 6.79, 1.35], "Si79": [8.65, 8.37, 9.45], "Si80": [8.77, 5.95, 0.44], "Si81": [2.97, 7.76, 3.92], "Si82": [6.52, 4.7, 1.21], "Si83": [4.6, 3.12, 10.29], "Si84": [6.26, 10.78, 5.0], "Si85": [4.7, 3.4, 5.12], "Si86": [1.82, 3.86, 1.15], "Si87": [3.39, 7.29, 6.86], "Si88": [8.44, 8.99, 4.02], "Si89": [8.8, 4.58, 2.96], "Si90": [10.44, 10.63, 9.03], "Si91": [3.3, 4.08, 7.65], "Si92": [0.54, 2.77, 9.19], "Si93": [6.69, 1.04, 2.08], "Si94": [9.17, 0.13, 5.87], "Si95": [4.92, 0.19, 9.16], "Si96": [4.42, 5.98, 3.3], "Si97": [4.96, 5.7, 8.7], "Si98": [6.57, 5.06, 5.15], "Si99": [0.39, 1.11, 0.57], "Si100": [9.43, 0.71, 2.86], "Si101": [6.05, 7.44, 0.16], "Si102": [0.29, 4.42, 3.88], "Si103": [0.62, 4.0, 6.96], "Si104": [0.92, 8.96, 0.34], "Si105": [0.73, 6.83, 5.68], "Si106": [1.29, 8.92, 7.8], "Si107": [9.85, 8.82, 6.84], "Si108": [4.48, 3.11, 2.29], "Si109": [10.15, 2.64, 4.91], "Si110": [0.41, 9.38, 9.29]}}, "gap_in_hse06_ev": 4.63, "gap_in_r2scan_ev": 3.67, "levels": [{"charges": "+2/+1", "above_valence_edge_in_hse06_ev": 0.45, "below_conduction_edge_in_hse06_ev": 4.18, "above_valence_edge_in_r2scan_ev": -0.01, "notes_on_hse06": ["Here the spin changes on the atoms beside the Si, and hardly on the Si itself."]}, {"charges": "+1/0", "above_valence_edge_in_hse06_ev": 1.68, "below_conduction_edge_in_hse06_ev": 2.95, "above_valence_edge_in_r2scan_ev": 1.0}, {"charges": "0/−1", "above_valence_edge_in_hse06_ev": 2.43, "below_conduction_edge_in_hse06_ev": 2.19, "above_valence_edge_in_r2scan_ev": 1.83}], "vertical_levels": [{"from_charge": "+2", "to_charge": "+1", "above_valence_edge_in_hse06_ev": 2.82, "below_conduction_edge_in_hse06_ev": 1.81}, {"from_charge": "+1", "to_charge": "+2", "above_valence_edge_in_hse06_ev": -0.72, "below_conduction_edge_in_hse06_ev": 5.35, "notes_on_hse06": ["Here it lies within the valence band."]}, {"from_charge": "+1", "to_charge": "0", "above_valence_edge_in_hse06_ev": 3.9, "below_conduction_edge_in_hse06_ev": 0.73}, {"from_charge": "0", "to_charge": "+1", "above_valence_edge_in_hse06_ev": 0.44, "below_conduction_edge_in_hse06_ev": 4.19}, {"from_charge": "0", "to_charge": "−1", "above_valence_edge_in_hse06_ev": 3.37, "below_conduction_edge_in_hse06_ev": 1.25}, {"from_charge": "−1", "to_charge": "0", "above_valence_edge_in_hse06_ev": 1.51, "below_conduction_edge_in_hse06_ev": 3.12}], "u_by_charge_in_hse06_ev": {"+1": 1.22, "0": 0.76}, "states_in_hse06": [{"charge": "+2", "unpaired_electrons": 1, "carriers": "on or beside the defect", "lowest_of_the_charges_tried_at_fermi_levels": "below 0.45 eV", "formation_energy_in_r2scan_ev": 3.84, "correction_included_in_hse06_ev": 1.07, "bonds_of_the_added_Si": "N at 1.71, N at 2.06, Si at 2.27, Si at 2.41 Å", "new_bonds_between_anions": ["N11–Si110 at 2.06 Å", "N20–Si110 at 1.71 Å"], "atoms_with_most_spin": [{"atom": "Si90", "spin": 0.64, "from_the_added_atom_angstrom": 2.7, "bonds": "N at 1.71, N at 1.73, N at 1.78 Å"}], "other_minima": [{"uncorrected_energy_over_this_in_hse06_ev": 0.18, "unpaired_electrons": 1}], "unpaired_electrons_tried_in_either_method": [1, 3], "starts": {"HSE06": 2, "r²SCAN": 11}, "largest_force_ev_per_angstrom": 0.039, "relaxed_positions_of_atoms_that_moved_over_0.15_angstrom": {"N1": [6.35, 0.7, 3.52], "N11": [1.48, 10.43, 0.74], "N12": [2.23, 7.92, 0.25], "N15": [2.69, 8.18, 8.17], "N19": [4.07, 10.78, 2.29], "N20": [11.34, 0.93, 9.32], "N27": [0.92, 2.6, 0.3], "N31": [8.91, 10.16, 9.73], "N40": [4.72, 10.91, 5.24], "N43": [0.35, 7.62, 1.78], "O45": [2.27, 10.01, 6.31], "O48": [2.29, 9.18, 3.28], "O49": [10.56, 0.65, 1.67], "O52": [4.06, 11.0, 7.79], "O53": [6.39, 0.19, 8.91], "O60": [8.34, 1.57, 2.02], "O61": [1.67, 0.99, 2.57], "Si69": [3.9, 10.09, 6.47], "Si71": [7.22, 10.3, 10.11], "Si73": [2.41, 10.48, 2.29], "Si74": [4.66, 0.74, 3.65], "Si84": [6.45, 10.74, 5.03], "Si90": [9.71, 11.37, 8.78], "Si93": [6.82, 1.09, 1.98], "Si99": [0.75, 1.09, 1.18], "Si104": [0.74, 8.75, 0.52], "Si106": [1.46, 9.16, 7.46], "Si110": [0.8, 10.31, 9.47]}}, {"charge": "+1", "unpaired_electrons": 0, "carriers": "on or beside the defect", "lowest_of_the_charges_tried_at_fermi_levels": "above 0.45 eV and below 1.68 eV", "formation_energy_in_r2scan_ev": 3.83, "correction_included_in_hse06_ev": 0.34, "bonds_of_the_added_Si": "N at 2.02, Si at 2.15, Si at 2.27, Si at 2.29 Å", "new_bonds_between_anions": ["N20–Si110 at 2.02 Å"], "other_minima": [{"uncorrected_energy_over_this_in_hse06_ev": 0.96, "unpaired_electrons": 2}], "unpaired_electrons_tried_in_either_method": [0, 2], "starts": {"HSE06": 2, "r²SCAN": 19}, "largest_force_ev_per_angstrom": 0.037, "relaxed_positions_of_atoms_that_moved_over_0.15_angstrom": {"N7": [6.32, 10.71, 0.92], "N9": [10.72, 3.42, 8.21], "N11": [1.28, 10.55, 1.41], "N20": [11.38, 0.84, 9.56], "N25": [9.79, 1.05, 4.39], "N28": [9.93, 10.68, 7.26], "N30": [6.93, 8.58, 9.94], "N31": [8.71, 10.21, 9.8], "N37": [4.16, 9.76, 10.19], "N40": [4.65, 10.91, 5.33], "N43": [0.39, 7.65, 1.8], "O45": [2.23, 9.88, 6.31], "O49": [10.51, 1.08, 1.72], "O50": [9.36, 7.41, 10.37], "O52": [3.87, 10.95, 7.84], "O53": [6.25, 0.18, 8.88], "O60": [8.15, 1.51, 2.01], "O61": [2.48, 0.68, 3.83], "O62": [4.3, 1.59, 9.86], "Si71": [7.04, 10.3, 10.11], "Si73": [2.35, 10.45, 2.77], "Si79": [8.53, 8.47, 9.44], "Si90": [9.99, 10.79, 8.92], "Si92": [0.66, 2.67, 9.15], "Si95": [4.64, 0.18, 9.17], "Si104": [1.01, 8.94, 0.77], "Si106": [1.44, 8.99, 7.41], "Si110": [0.58, 9.81, 9.34]}}, {"charge": "0", "unpaired_electrons": 1, "carriers": "on or beside the defect", "lowest_of_the_charges_tried_at_fermi_levels": "above 1.68 eV and below 2.43 eV", "formation_energy_in_r2scan_ev": 4.83, "bonds_of_the_added_Si": "Si at 2.21, Si at 2.24, Si at 2.24 Å", "atoms_with_most_spin": [{"atom": "Si110", "spin": 0.6}], "unpaired_electrons_tried_in_either_method": [1], "starts": {"HSE06": 1, "r²SCAN": 14}, "largest_force_ev_per_angstrom": 0.022, "relaxed_positions_of_atoms_that_moved_over_0.15_angstrom": {"N7": [6.36, 10.73, 0.91], "N11": [1.27, 10.53, 1.28], "N23": [0.11, 8.1, 6.53], "N28": [9.98, 10.64, 7.29], "N31": [8.75, 10.25, 9.78], "N37": [4.19, 9.76, 10.17], "N43": [0.42, 7.61, 1.83], "O45": [2.19, 9.88, 6.42], "O50": [9.33, 7.41, 10.4], "O52": [3.92, 10.99, 7.82], "O53": [6.27, 0.21, 8.89], "O61": [2.45, 0.67, 3.75], "O62": [4.32, 1.6, 9.87], "Si71": [7.09, 10.33, 10.1], "Si73": [2.35, 10.46, 2.65], "Si79": [8.58, 8.51, 9.42], "Si90": [10.15, 10.79, 8.97], "Si95": [4.67, 0.2, 9.16], "Si104": [0.97, 8.89, 0.74], "Si106": [1.39, 8.9, 7.48], "Si110": [0.14, 9.03, 9.34]}}, {"charge": "−1", "unpaired_electrons": 0, "lowest_of_the_charges_tried_at_fermi_levels": "above 2.43 eV", "formation_energy_in_r2scan_ev": 6.66, "correction_included_in_hse06_ev": 0.19, "bonds_of_the_added_Si": "Si at 2.19, Si at 2.23, Si at 2.24, Si at 2.55 Å", "unpaired_electrons_tried_in_either_method": [0], "starts": {"HSE06": 1, "r²SCAN": 8}, "largest_force_ev_per_angstrom": 0.029, "relaxed_positions_of_atoms_that_moved_over_0.15_angstrom": {"N23": [0.13, 8.12, 6.47], "N31": [8.82, 10.29, 9.8], "N43": [0.42, 7.63, 1.82], "O45": [2.19, 9.89, 6.45], "O50": [9.33, 7.35, 10.45], "O52": [3.98, 11.0, 7.8], "O53": [6.33, 0.19, 8.88], "Si71": [7.17, 10.31, 10.09], "Si79": [8.76, 8.51, 9.42], "Si90": [10.25, 10.8, 8.98], "Si95": [4.72, 0.19, 9.14], "Si104": [0.92, 8.9, 0.66], "Si106": [1.36, 8.91, 7.51], "Si110": [0.02, 8.91, 9.29]}}], "notes_on_the_results": {"warnings": ["In Si₃N₄, in both HSE06 and r²SCAN, a longer search lowered a few sites of defects in place of N by 2 eV or more, as the network rebonded about them, so these formation energies are the least settled."]}}